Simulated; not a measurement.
{"formula": "Ti5Sn3", "space_group": "P6_3/mcm", "property": "surface energy and work function", "of": {"face": "(0 0 0 1)", "termination": "half a plane of Ti, with Ti3Sn3 at 1.36 Å beneath it as cut"}, "method": {"name": "r²SCAN on a slab", "program": "dft", "known_error": "In our r²SCAN tests, work functions were 0.2 eV too low on average and up to 0.7 (37 faces of 16 crystals), and five elements' mean surface energies within 21% of measurement; compounds' are untested."}, "notes": ["The surface stress is rough: in our test on one face of a metal, it went from 0.8 to 1.9 N/m with the mesh and the thickness.", "The cut leaves half of one plane on each side, and a face that ends in a whole plane can have very different values.", "The cut breaks 25.0 Ti–Ti (2.71 to 3.39 Å), 21.4 Ti–Sn (2.83 to 2.96 Å) and 5.4 Sn–Sn (3.23 Å) bonds per nm², for the two new faces together.", "The slab is bare and stoichiometric. A learned potential (PET-OMat) chose its cut and starting positions, from which r²SCAN relaxed it. A reconstruction may have been missed, and no other thickness was tried.", "The values leave out spin–orbit coupling."], "structure": {"cell": {"a": 8.04, "c": 5.425}, "sites": [["Ti", "4d", "1/3", "2/3", 0], ["Ti", "6g", 0.2441, 0, 0.25], ["Sn", "6g", 0.6087, 0, 0.25]], "relaxed_in": "r²SCAN", "starting_structure": "a measured one from the Crystallography Open Database", "slab": {"atoms": 32, "thickness_A": 10.8, "surface_cell": {"a": 8.04, "b": 8.04, "gamma": 120.0}}}, "values": {"surface_energy_J_per_m2": 1.51, "work_function_eV": 3.56, "tensile_surface_stress_averaged_over_directions_N_per_m": 1.7, "outer_atoms_move_out_from_slab_middle_A": {"Ti": -0.16}}, "ground_state": {"method": "r²SCAN", "program": "dft", "energy_above_hull_meV_per_atom": 0, "magnetic_order": "none"}, "notes_on_the_results": {"notes": ["Another cut of this face gives 1.6 J/m², as the mean of its two sides."]}, "run_times": {"this_property": ["The learned potential PET-OMat, first guess at the structure, which DFT may not use (16 atoms): 12 s on 4 vCPUs (AMD EPYC).", "The learned potential PET-OMat, screening and relaxations of candidate slabs, 3 runs (at most 112 atoms): from 56 s (1 face) to 4.5 min (11 faces) on 16 vCPUs (AMD EPYC), summing to 6.8 min.", "r²SCAN relaxation in a fixed cell, 4 runs (cell with vacuum): from 20 s (32 atoms, 25 k-points, 5 steps) to 4.1 min (80 atoms, 15 k-points, 7 steps) on 16 vCPUs, summing to 5.8 min.", "r²SCAN single point, 7 runs: from 19 s (16 atoms, 588 k-points) to 2.1 min (16 atoms, 728 k-points) on 16 vCPUs, summing to 6.8 min.", "Together these used 5.2 vCPU-hours.", "These runs were for 4 cuts of its faces together."]}}